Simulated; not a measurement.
{"formula": "Sc6SbS5", "space_group": "C2/m", "property": "orbital make-up of the electronic states", "method": {"name": "r²SCAN, with Löwdin's projections of the states", "program": "our DFT code", "known_error": "In our tests on 61 crystals, our DFT code and VASP agreed within 0.05 eV on a centre and 1 point on a share nine times in ten, but another choice of orbitals often changes a share by 10 to 60% of itself, and typically moves a centre by 0.1 eV, or by 0.3 for an early metal's d and 0.7 for a metal's p."}, "notes": ["Our DFT code projects the states on free atoms' orbitals, made orthogonal by Löwdin's method, and our own script averages over energy, so counts and shares are approximate.", "A shell's centre is the mean energy of the middle 80% of its filled states, over all its element's atoms, and its marks are the means around their 10% and 90% points. Its count includes its share of the bonds, so a formally empty shell has one too.", "Energies are from the Fermi level, and states are counted down to −17 eV. A shell may have gaps between its marks, so its centre is a mean and needn't be a level. Weight in a distant band can pull a mark far out, and the centre too.", "Densities of states are of both spins, and are converged to about 5%, except beside narrow peaks and in dips. Those at the Fermi level are averaged over about 0.1 eV, so beside a steep edge they take in its tail.", "The rest of the states lies in shells that aren't named, such as most elements' outer s, or in no orbital, as between the atoms. Most metals' empty p shells aren't projected on, so their neighbours' counts and shares take in part of that weight.", "The d shell of Sc is wide enough to take in part of the neighbours' states, so its weight in the filled states and at the Fermi level can be too high.", "These states are calculated without spin–orbit coupling, which would split Sb 5p."], "values": {"filled_shells": {"Sc 3d": {"electrons_per_atom": 1.9, "centre_eV": -3.42, "lower_mark_eV": null, "upper_mark_eV": -0.3}, "Sb 5s": {"electrons_per_atom": 1.5, "centre_eV": -10.34, "lower_mark_eV": -10.4, "upper_mark_eV": -8.4}, "Sb 5p": {"electrons_per_atom": 4.1, "centre_eV": -3.04, "lower_mark_eV": -5.9, "upper_mark_eV": -2.2}, "S 3p": {"electrons_per_atom": 4.8, "centre_eV": -5.52, "lower_mark_eV": -6.8, "upper_mark_eV": -4.3}}, "states_at_the_fermi_level_per_eV_per_atom": 0.48, "mean_states_per_eV_per_atom_in_ranges_from_the_fermi_level": {"−1.5 to 0 eV": 0.27, "−0.3 to 0 eV": 0.42, "0 to 0.3 eV": 0.52, "0 to 1.5 eV": 0.94}, "shares_at_the_fermi_level_percent": {"Sc 3d": 85, "S 3p": 5, "Sb 5p": 3, "the rest": 7}, "states_at_the_fermi_level_per_eV_per_atom_of_its_element": {"Sc 3d": 0.82, "Sb 5s": 0.004, "Sb 5p": 0.15, "S 3p": 0.054}}, "structure": {"cell": {"a": 6.52, "b": 11.3, "c": 6.55, "beta": 109.48}, "sites": [["Sc", "4i", 0.2629, 0, 0.7354], ["Sc", "8j", 0.2339, 0.3257, 0.7329], ["Sb", "2a", 0, 0, 0], ["S", "2d", 0, 0.5, 0.5], ["S", "4g", 0, 0.3323, 0], ["S", "4h", 0, 0.1613, 0.5]], "relaxed_in": "r²SCAN", "starting_structure": "a calculated one from the Alexandria database"}, "ground_state": {"method": "r²SCAN", "program": "our DFT code", "energy_above_hull_meV_per_atom": 63, "magnetic_order": "none"}, "notes_on_the_results": {"notes": ["Part of Sc 3d lies far down, among the s bands, which pull its lower mark down to −9.2 eV, so that isn't given as a value.", "Within 1.5 eV of the Fermi level the density of states, per eV and atom and averaged over about 0.1 eV, is highest (1.74) at the upper end of that range. Within 1.5 eV of the Fermi level it is lowest (0.083) at the lower end of that range."]}, "run_times": {"this_property": ["Our DFT code, r²SCAN single point with density of states (12 atoms, 294 k-points, 1,584-point k-mesh for the density of states): 38 s on 16 vCPUs (AMD EPYC)."]}}